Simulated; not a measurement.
{"formula": "LuTe3", "space_group": "Cmcm", "property": "band gap", "method": {"name": "HSE06, without phonons or spin–orbit coupling, but for the values that name the coupling", "program": "dft", "known_error": "In our tests HSE06 closed several narrow gaps, of up to 0.3 eV, and an optical one of 0.75 eV. A zero can also be false where the real crystal has a lower symmetry."}, "notes": ["The calculation keeps the crystal's symmetry, so it could miss a gap that needs orbitals or charges to order, or atoms to pair."], "values": {"band_gap_eV": 0.0, "band_gap_with_spin_orbit_eV": 0.0}, "structure": {"cell": {"a": 4.223, "b": 25.357, "c": 4.346}, "sites": [["Lu", "4c", 0, 0.1709, 0.25], ["Te", "4c", 0, 0.2937, 0.25], ["Te", "4c", 0, 0.5737, 0.25], ["Te", "4c", 0, 0.9262, 0.25]], "relaxed_in": "r²SCAN+rVV10", "starting_structure": "a calculated one from the Materials Project"}, "ground_state": {"method": "r²SCAN+rVV10", "program": "dft", "energy_above_hull_meV_per_atom": 30, "band_gap_eV": 0.0, "band_gap_with_spin_orbit_eV": 0.0, "magnetic_order": "none"}, "notes_on_the_results": {"notes": ["When HSE06 is made self-consistent with spin–orbit coupling, there is still no gap."]}, "run_times": {"this_property": ["HSE06 single point with band energies (8 atoms, 100 k-points, bands at 10 k-points): 3.6 min on 16 vCPUs (AMD EPYC).", "r²SCAN+SOC single point with band energies (8 atoms, 120 k-points, with a search for the band edges over many further k-points): 19 s on 16 vCPUs (AMD EPYC).", "HSE06+SOC single point with band energies (8 atoms, 100 k-points, bands at 3 k-points): 15 min on 32 vCPUs (AMD EPYC).", "r²SCAN single point, 2 runs (8 atoms): 8 s (60 k-points) and 26 s (480 k-points) on 4 vCPUs (AMD EPYC).", "r²SCAN single point with band energies (8 atoms, 243 k-points, bands at 179 k-points): 15 s on 16 vCPUs (AMD EPYC).", "Together these used 9.0 vCPU-hours."]}}